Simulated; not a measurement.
{"formula": "Ba(C2H2O4)(C2O4)·2H2O", "space_group": "C2/c", "property": "band gap", "method": {"name": "HSE06, without phonons or spin–orbit coupling, but for the values that name the coupling", "program": "dft"}, "notes": ["Coordinates of k are in the reciprocal axes of the conventional cell."], "structure": {"cell": {"a": 14.295, "b": 5.323, "c": 12.261, "beta": 116.15}, "sites": [["Ba", "4e", 0, 0.1613, 0.25], ["H", "8f", 0.1076, 0.0841, 0.0452], ["H", "8f", 0.1901, 0.2655, 0.8137], ["H", "8f", 0.2324, 0.0814, 0.7489], ["C", "8f", 0.0239, 0.3875, 0.9818], ["C", "8f", 0.2341, 0.1619, 0.5391], ["O", "8f", 0.0111, 0.3575, 0.8776], ["O", "8f", 0.0772, 0.2418, 0.0737], ["O", "8f", 0.1372, 0.1195, 0.4971], ["O", "8f", 0.1881, 0.0896, 0.7901], ["O", "8f", 0.197, 0.4233, 0.3646]], "relaxed_in": "r²SCAN+rVV10", "starting_structure": "a calculated one from the Materials Project"}, "values": {"band_gap_eV": 5.08, "gap_type": "indirect", "valence_top_at": "Γ", "conduction_bottom_at": "zone-boundary point k = (0.5, 0.5, −0.5)", "least_direct_gap_eV": 5.12, "least_direct_gap_at": "zone-boundary point k = (0.5, 0.5, −0.5)", "band_gap_with_spin_orbit_eV": 5.08}, "ground_state": {"method": "r²SCAN+rVV10", "program": "dft", "energy_above_hull_meV_per_atom": 49, "band_gap_eV": 3.75, "magnetic_order": "none"}, "notes_on_the_results": {"notes": ["Spin–orbit coupling doesn't change the gap in r²SCAN on this structure, and so is taken not to change HSE06's."], "on_the_method": {"known_error": "In our tests on crystals other than halides to which it gave 4 to 6 eV, HSE06 missed 14 measured band gaps by 0.4 eV on average, nearly always too narrow, and 28 edges of absorption by as much, either way."}}, "run_times": {"this_property": ["HSE06 single point with band energies (42 atoms, 24 k-points, bands at 4 k-points): 39 s on 16 vCPUs (AMD EPYC).", "r²SCAN single point, 2 runs (42 atoms): 7 s (30 k-points) and 17 s (108 k-points) on 16 vCPUs (AMD EPYC).", "r²SCAN single point with band energies, 2 runs (42 atoms, 30 k-points): 10 s (bands at 12 k-points) and 20 s (bands at 64 k-points) on 16 vCPUs (AMD EPYC).", "r²SCAN+SOC single point with band energies (42 atoms, 30 k-points, with a search for the band edges over many further k-points): 24 s on 16 vCPUs (AMD EPYC).", "Together these used 31 vCPU-minutes.", "Of these, the runs added for a study of the band edges with spin–orbit coupling (methods run: r²SCAN, r²SCAN+SOC) used 21 vCPU-minutes.", "A calculation may also rest on runs that weren't added for it."]}}